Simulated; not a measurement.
{"formula": "Fr2LuInI6", "space_group": "Fm-3m", "property": "spin–orbit splittings at the band edges", "method": {"name": "r²SCAN with spin–orbit coupling", "program": "dft", "known_error": "In our tests on 11 semiconductors with no atom heavier than tellurium, r²SCAN's split-off energies were typically 5% under the measured ones (in Carrier and Wei, arXiv:cond-mat/0403409), while its gaps are usually too narrow, and its spin splittings have had only one test against measurement (Sakano et al., arXiv:1205.3005)."}, "notes": ["The bands, and so the gap, were made self-consistent with spin–orbit coupling, with no atom moved.", "The crystal has an inversion, which with time reversal keeps every level twofold, so no band's spins are split.", "The remaining notes are on the crystal's structure and ground state.", "Nearly all the compounds of Fr from which the hull is built are copies of like elements' compounds, so a missing competing phase is likelier than usual.", "The gap of a halide in r²SCAN+rVV10 is typically 25 to 35% too narrow, by our tests."], "structure": {"cell": {"a": 12.407}, "sites": [["Fr", "8c", 0.25, 0.25, 0.25], ["Lu", "4a", 0, 0, 0], ["In", "4b", 0.5, 0.5, 0.5], ["I", "24e", 0.2377, 0, 0]], "relaxed_in": "r²SCAN+rVV10", "starting_structure": "a guess, made by putting other elements into another crystal's structure, with its cell estimated from like compounds, by learned potentials and a fit to DFT's volumes"}, "values": {"r²SCAN_gap_without_the_coupling_eV": 2.65, "r²SCAN_gap_with_the_coupling_eV": 2.57, "valence_top_at": "L", "conduction_bottom_at": "L", "valence_spin_splitting_meV": 0, "valence_spin_splitting_coefficient_α_eV_Å": 0, "conduction_spin_splitting_meV": 0, "conduction_spin_splitting_coefficient_α_eV_Å": 0}, "ground_state": {"method": "r²SCAN+rVV10", "program": "dft", "energy_above_hull_meV_per_atom": 43, "magnetic_order": "none"}, "notes_on_the_results": {"notes": ["Without the coupling, neither edge is a threefold level that lies clear of the other bands, so no split-off energy is given."]}, "run_times": {"this_property": ["r²SCAN single point, 2 runs (10 atoms): 15 s (3×3×3 k-mesh) and 33 s (5×5×5 k-mesh) on 4 vCPUs (Intel Xeon).", "r²SCAN single point with band energies, 2 runs (10 atoms, 3×3×3 k-mesh): 31 s (bands at 12 k-points) and 43 s (bands at 22 k-points) on 4 vCPUs (Intel Xeon).", "r²SCAN+SOC single point with band energies (10 atoms, 3×3×3 k-mesh, with a search for the band edges over many further k-points): 4.5 min on 16 vCPUs (Intel Xeon).", "Together these used 80 vCPU-minutes."]}}